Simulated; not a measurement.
{"material": "amorphous Si₆₁B₂₀Ge₁₉ oxide", "family": "silicate glasses and oxynitrides", "design": {"base": "Si", "second": "Ge", "second_percent": 19, "third": "B", "third_percent": 20, "fourth": null, "fourth_percent": 0, "nitrogen": 0}, "nominal_atomic_percent": {"B": 6.9, "Ge": 6.55, "O": 65.52, "Si": 21.03}, "method": "The learned potential PET-MAD-S 1.6 cooled 6 melts of about 100 atoms (starting temperature 4100 to 4500 K) at 110 to 120 K/ps, with its pressure corrected to DFT's, to 45% of their starting temperature, and then to 300 K in a few ps. r²SCAN+rVV10 then relaxed each glass's atoms and volume at 0 K. Springs kept the hot anions from pairing. So fast a quench leaves more disorder than a real glass has, and the composition may really crystallise or unmix. VASP then calculated the cells in r²SCAN+rVV10 at one k-point, without spin. A cell counts as relaxed if no force is over 0.15 eV/Å. A learned potential proposes how the ions follow a strain or a field, and directions in which it slides are pinned. That can leave one cell's modulus a fifth too high. The moduli are Voigt's averages, an upper bound. Neighbours are counted within 1.32 times the cation's usual distance to its three nearest anions, and their means are over the cations. The mean bond length averages each kind of bond's median. The formation energy is from the elements' crystals and molecules, whose runs had their own cutoff and k-meshes, with no correction. The electrons' responses are plain r²SCAN's. The spectrum is of independent electrons on a finer mesh, with the empty bands raised by HSE06's shift. Tauc's line is fitted where α is 30,000 to 100,000 per cm, and no gap is given where it ends well below the cells' lowest transitions. The index is at 633 nm, from ε∞ in a finite field, with that spectrum's dispersion.", "check_against_measurements": {"summary": "Against measurements on dense films and bulk glasses of oxides and oxynitrides, this method's mean error, and its root-mean-square error in a change, were: density 1% low and 5% (45 cases); Young's modulus 18% low and 21% (29 cases); index 1% high and 3% (34 cases); dielectric constant κ 3% low and 37% (76 cases); Tauc gap 13% low and 23% (31 cases, and 1 with no value). Over amorphous materials of all sorts, they were 1% high and 2% for 50 bond lengths, and 1% high and 13% for 53 coordination numbers. No formation energy or thermal conductivity was compared.", "properties": {"density": {"bar": "met", "least_change_taken_as_resolved": "12%"}, "Young's modulus": {"bar": "missed, with an error in a change of 21% (23% among films), against a bar of 11% and 64% for predicting no change", "least_change_taken_as_resolved": "26%"}, "refractive index": {"bar": "missed, with an error in a change of 4.1% among films, against a bar of 3.5% and 19% for predicting no change", "least_change_taken_as_resolved": "7%"}, "dielectric constant κ": {"bar": "missed, with an error in a change of 37% (45% among films), against a bar of 15% and 90% for predicting no change", "least_change_taken_as_resolved": "57%"}, "Tauc gap": {"bar": "missed, with an error in a change of 23%, against a bar of 9% and 39% for predicting no change", "least_change_taken_as_resolved": "26%"}, "mean bond length": {"bar": "missed, with an error in a change of 2.7% among films, against a bar of 2% and 22% for predicting no change", "least_change_taken_as_resolved": "4%"}, "mean coordination number": {"bar": "missed, with an error in a change of 13% (15% among films), against a bar of 10% and 69% for predicting no change", "least_change_taken_as_resolved": "17%"}}}, "density_g_per_cm3": {"mean": 2.449, "standard_error": 0.043, "cells": 6}, "youngs_modulus_gpa": {"mean": 53.202, "standard_error": 1.882, "cells": 6}, "refractive_index": {"mean": 1.492, "standard_error": 0.012, "cells": 4}, "static_dielectric_constant": {"mean": 4.012, "standard_error": 0.106, "cells": 4}, "tauc_gap_ev": {"mean": 6.208, "standard_error": 0.239, "cells": 4}, "mean_coordination": {"mean": 3.797, "standard_error": 0.012, "cells": 6}, "mean_bond_length_angstrom": {"mean": 1.605, "standard_error": 0.003, "cells": 6}, "formation_energy_ev_per_atom": {"mean": -2.643, "standard_error": 0.006, "cells": 6}, "reuss_lower_bound_on_youngs_modulus_gpa": 46.091, "neighbours": {"B": {"O": {"number": 3.0, "median_distance_angstrom": 1.37}}, "Ge": {"O": {"number": 4.0, "median_distance_angstrom": 1.746}}, "O": {"B": {"number": 0.321, "median_distance_angstrom": 1.37}, "Ge": {"number": 0.397, "median_distance_angstrom": 1.746}, "Si": {"number": 1.282, "median_distance_angstrom": 1.62}}, "Si": {"O": {"number": 4.0, "median_distance_angstrom": 1.62}}}, "spectrum": {"note": "Near and below the gap it includes the defect states that so fast a quench leaves.", "photon_energy_ev": [5.2, 5.7, 6.2, 6.7, 7.2, 7.7, 8.2, 8.7, 9.2], "epsilon_2": [0.0, 0.0, 0.009, 0.052, 0.139, 0.266, 0.42, 0.545, 0.61]}, "notes_on_the_results": {"remarks": ["HSE06's highest filled and lowest empty levels at Γ, which may be a defect's, lie 6.04, 5.92, 6.22, 6.76 eV apart in the cells. It puts the six levels on each side of the gap 1.36 eV further apart, on average, than r²SCAN does.", "Tauc's line is fitted to the cells' mean r²SCAN spectrum of independent electrons, raised by that much, where α is 30,000 to 100,000 cm⁻¹. α first reaches 10,000 cm⁻¹ at 6.70 eV and 100,000 cm⁻¹ at 8.20 eV.", "The cells' own indices are 1.500, 1.498, 1.512, 1.456, and those cells' mean density is 2.452 g/cm³."]}, "run_times": ["melt and quench on the learned potential PET-MAD-S 1.6 (with VASP's single points, to correct its pressure), 6 runs (99 to 101 atoms): 4,199 to 6,464 s each on 4 vCPUs (AMD EPYC, Intel Xeon).", "r²SCAN+rVV10 relaxation in VASP, 6 runs (99 to 101 atoms): 547 to 1,385 s each on 16 vCPUs (AMD EPYC, Intel Xeon).", "r²SCAN response to a field in VASP, 4 runs (99 to 101 atoms): 938 to 2,203 s each on 16 vCPUs (AMD EPYC, Intel Xeon).", "r²SCAN response to a field in VASP (again, by damped steps, as the Born charges had missed their sum rule), 3 runs (99 to 101 atoms): 1,450 to 3,443 s each on 16 vCPUs (AMD EPYC, Intel Xeon).", "r²SCAN+rVV10 force constants in VASP, 4 runs (99 to 101 atoms): 1,086 to 1,916 s each on 16 vCPUs (AMD EPYC).", "r²SCAN+rVV10 elastic constants in VASP, 6 runs (99 to 101 atoms): 1,803 to 2,702 s each on 16 vCPUs (AMD EPYC).", "HSE06 levels in VASP, 4 runs (99 to 101 atoms): 150 to 242 s each on 16 vCPUs (AMD EPYC, Intel Xeon).", "r²SCAN optical spectrum in VASP, 4 runs (99 to 101 atoms): 560 to 832 s each on 16 vCPUs (AMD EPYC)."]}